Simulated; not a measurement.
{"formula": "NH4MgPO4·6H2O", "space_group": "Pmn2_1", "property": "point defect", "of": {"defect": "N on O's site", "site": ["O", "2a", 0, 0.4469, 0.2819]}, "method": {"name": "r²SCAN+rVV10 supercell at one k-point, searched from several starting structures in PBEsol, corrected for its size, and set against HSE06's band edges", "program": "VASP 6.6.1, with our DFT code for the band edges and the permittivity, and pydefect 0.10.1 for the correction"}, "notes": ["Only the nearest neighbours are listed, so longer bonds may be left out.", "The remaining notes are on the crystal's structure and ground state.", "In a crystal of molecules, the gap in r²SCAN+rVV10 was typically 35 to 45% narrower than by G₀W₀ in our tests."], "caution": "Some of these results are doubtful; see the notes after them.", "values": {"stable_charges": null, "transition_levels": null, "formation_energy_with_fermi_level_at_valence_band_top_eV": null, "formation_energy_with_fermi_level_in_mid_gap_eV": null}, "structure": {"cell": {"a": 6.902, "b": 6.049, "c": 11.128}, "sites": [["N", "2a", 0, 0.1217, 0.0003], ["H", "2a", 0, 0.1449, 0.0915], ["H", "2a", 0, 0.2709, 0.9529], ["H", "2a", 0, 0.678, 0.3959], ["H", "2a", 0, 0.7769, 0.5278], ["H", "4b", 0.1205, 0.0275, 0.9803], ["H", "4b", 0.1169, 0.5084, 0.2412], ["H", "4b", 0.1808, 0.877, 0.7166], ["H", "4b", 0.1798, 0.6673, 0.9331], ["H", "4b", 0.202, 0.2953, 0.5544], ["H", "4b", 0.2512, 0.1245, 0.7298], ["Mg", "2a", 0, 0.1289, 0.3613], ["P", "2a", 0, 0.499, 0.733], ["O", "2a", 0, 0.4469, 0.2819], ["O", "2a", 0, 0.5198, 0.8714], ["O", "2a", 0, 0.7314, 0.6752], ["O", "2a", 0, 0.8163, 0.4412], ["O", "4b", 0.1839, 0.3755, 0.6918], ["O", "4b", 0.2062, 0.0304, 0.2411], ["O", "4b", 0.2224, 0.235, 0.4718]], "relaxed_in": "r²SCAN+rVV10", "starting_structure": "a measured one from the Crystallography Open Database"}, "ground_state": {"method": "r²SCAN+rVV10", "program": "our DFT code", "energy_above_hull_meV_per_atom": 0, "magnetic_order": "none"}, "notes_on_the_results": {"notes": ["Charges from +3 to −1 were calculated, in a supercell of 116 atoms whose images lie 9.2 Å apart. There, at one mean-value k-point, away from Γ, VASP relaxed 16 defect structures with PBEsol, and then, with r²SCAN+rVV10, the best at each charge that the defect held. A relaxation stops, often at its first step in the second functional, once it is predicted to gain under 4 meV more in the first or 8 meV in the second, and that gain is counted. One that runs out of steps may have up to 50 meV left. The size correction (after Kumagai and Oba) uses a static permittivity of 5.4 to 6.9 by axis. Of two sites it is on the one that is lowest at a charge of −1, by 0.32 eV in PBEsol. Its other charges were started only there, and on another site its levels may differ. Of the seven sites that O has, only three were calculated.", "The band edges are HSE06's, by our DFT code, 6.7 eV apart. Aligned by the mean electrostatic potential, HSE06's valence-band top lies 0.79 eV below r²SCAN+rVV10's, and its conduction-band bottom 0.51 eV above r²SCAN+rVV10's, whose gap is 5.42 eV with the supercell's settings. Unless it is said below, a deep level stays put while those edges move, so its depth changes by that edge's shift.", "The defect's levels aren't settled, since at a charge of +3 and +2 a run didn't finish or didn't settle.", "The study goes on without counting those runs of the defect, so none of the numbers below is settled. That leaves no calculated state at a charge of +3, though one there may be stable. It may lie far lower, so any formation energy below may be far too high, and any charge beyond those that were calculated is a guess. As the Fermi level rises through the gap, the defect's charge goes from +2 to +1, then 0, then −1. (+2/+1) lies 0.90 eV above the valence-band top and 5.82 eV below the conduction-band bottom. (+1/0) lies 2.08 eV above the valence-band top and 4.64 eV below the conduction-band bottom. (0/−1) lies 2.48 eV above the valence-band top and 4.24 eV below the conduction-band bottom. A missing state could only deepen the acceptor level.", "At a charge of −1, it has 3 H at 1.02 to 1.05 Å, where O had 2 H at 1.00 Å, and one H atom has moved 0.7 Å towards the defect's site. At a charge of 0, with one unpaired electron and 90% of the atoms' spin on one N, it has 2 H at 1.04 Å, where O had 2 H at 1.00 Å, and lies 0.4 Å off the site. At a charge of +1, it has 2 H at 1.03 Å, where O had 2 H at 1.00 Å, and lies 0.6 Å off the site, and one O atom has moved 1.5 Å towards the defect's site. At a charge of +2, with one unpaired electron and 96% of the atoms' spin on one N and one O, it has 2 H at 1.05 Å, where O had 2 H at 1.00 Å, and lies 0.3 Å off the site, and one O atom has moved 1.5 Å towards the defect's site.", "Formation energy, not settled: 2.10 eV with the Fermi level in mid-gap (0.00 eV at the valence-band top and −1.26 eV at the conduction-band bottom), with chemical potentials, counted from the elements at 0 K, of −1.03 eV for N and −2.49 eV for O, in equilibrium with N₂ gas at 1000 K and 1 bar, solid H₂O from the Materials Project and solid MgHPO₄·3H₂O from the Materials Project. By these energies the crystal can't form from H₂, N₂ and O₂ at 1000 K and 1 bar (−0.71 eV for H, −1.03 eV for N and −1.10 eV for O), so the growth that needs the least of those gases is taken, whether or not it is the best. Where the energy is below zero, the defect would form until it had moved the Fermi level.", "At a charge of 0 the defect can capture an electron from the conduction-band bottom, which frees 4.24 eV. Its luminescence isn't settled, since its levels aren't, so these numbers are only for information. The atoms then move, by 5.1 amu^½ Å in mass-weighted distance, and give 2.26 eV to phonons, so the emission peaks at 1.98 eV. Of that relaxation, 0.58 eV is the correction for the cell's size, mostly for the ions' polarisation beyond it. The motion and its forces are only those within the cell. By the forces that set off that motion, the phonons' mean energy is 106 meV, and so the Huang–Rhys factor is 21. That makes the band 1.15 eV wide at half its height in the cold, and 1.17 eV at 300 K. The two states' parabolas cross 0.43 eV up, which is the classical barrier to capture without light. Any error in HSE06's gap passes into these energies.", "At a charge of +3 and +2 at least one starting structure didn't settle, or rearranged the whole cell, and is left out. It didn't settle on every site, so a lower one may have been missed."], "on_the_method": {"known_error": "This sort of defect wasn't checked systematically, but donors' levels deeper than 0.1 eV were 0.4 eV from measured ones on average, and anion vacancies' 0.6 eV; formation energies were 0.5 eV off for Schottky and Frenkel pairs, nearly all in halides, and a like calculation of neutral oxygen vacancies was 0.8 eV off."}}, "run_times": {"this_property": ["Our DFT code, r²SCAN single point (58 atoms, 24 k-points): 25 s on 4 vCPUs (AMD EPYC).", "Our DFT code, r²SCAN single point (58 atoms, 90 k-points): 10 s on 16 vCPUs (AMD EPYC).", "Our DFT code, r²SCAN single point with band energies, 3 runs (58 atoms): from 16 s (24 k-points, bands at 58 k-points) to 25 s (75 k-points, bands at 4 k-points) on 16 vCPUs, summing to 64 s.", "Our DFT code, HSE06 single point with band energies (58 atoms, 18 k-points, bands at 1 k-point): 94 s on 16 vCPUs (AMD EPYC).", "Our DFT code, r²SCAN DFPT Γ-point phonons, permittivity and Born charges with their ground state (58 atoms, 24 k-points, further k-points of its own for the field's response): 4.7 min on 16 vCPUs (Intel Xeon).", "pydefect, finite-size charge corrections, 22 runs: 2 to 3 s each on 4 vCPUs, summing to 45 s.", "Its runs, timed or not, include those on the perfect crystal, and any on an element, but not those behind its hull of competing phases."]}}